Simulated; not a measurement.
{"formula": "BaMg8Ag4", "space_group": "I4/mmm", "property": "optical response and colour of a metal", "method": {"name": "r²SCAN", "program": "dft", "known_error": "In our tests on 21 metals, its reflectance near 633 nm missed the measured one by 4 percentage points in the median, but by 19 to 28 in copper, TiN and AuAl₂, and in an earlier test by 38 in VN."}, "notes": ["The spectrum is that of independent particles, without local fields or spin–orbit coupling. The free electrons' damping isn't calculated, but taken as 0.1 eV. The transitions between bands are smeared by 0.1 eV, and their lifetimes, which would smooth peaks and dips, are left out.", "A reflectance is a flat surface's at normal incidence, and the colour is that of its mirror reflection in daylight. They and ε are means over polarisations. The film is free-standing and has that mean ε, and the sunlight is AM1.5G. The sphere is far smaller than the wavelength, and a value for a range is a mean over photon energy.", "r²SCAN puts the filled d bands of Ag too high, so any transitions from them begin too low, in a true metal by some tenths of an eV.", "The lowest plasmon is taken as the first energy at which ε₁ rises through zero with an ε₂ under 2, or under 5 if that zero is sharp. The strongest peak of energy loss can lie far higher. Over 8 eV ε₁ often grazes zero, so the plasmon can be many eV wide, and another zero could have counted. Its energy hasn't been tested against measurement."], "structure": {"cell": {"a": 10.062, "c": 5.678}, "sites": [["Ba", "2a", 0, 0, 0], ["Mg", "8i", 0.3497, 0, 0], ["Mg", "8j", 0.2768, 0.5, 0], ["Ag", "8f", 0.25, 0.25, 0.25]], "relaxed_in": "r²SCAN", "starting_structure": "a calculated one from the Alexandria database"}, "values": {"unscreened_plasma_energy_of_free_electrons_eV": 4.8, "least_unscreened_plasma_energy_over_polarisations_eV": 4.68, "polarisation_of_plasmon_and_onset": "none, as they are those of the mean ε", "lowest_plasmon_eV": 9.31, "interband_onset_eV": null, "reflectance_percent": {"450 nm": 66, "550 nm": 70, "633 nm": 76, "650 nm": 77}, "permittivity_at_633_nm": {"ε1": -14, "ε2": 9.8}, "interband_ε2": {"0.5 eV": 150, "0.75 eV": 68, "1 eV": 31, "1.25 eV": 18, "1.5 eV": 15, "2 eV": 9.3, "3 eV": 6.7, "5 eV": 2.6}, "plasmonic_quality_−ε1/ε2_at_633_nm": 1.5, "colour_CIELAB": {"L*": 88, "a*": 1, "b*": 4, "C*": 4}, "sunlight_absorbed_by_an_opaque_piece_percent": 21, "daylight_through_a_10_nm_film_percent": 35, "width_of_hyperbolic_range_eV": 0.0, "absorption_of_a_small_sphere_in_water_um2_per_um3": {"400 to 700 nm": 21, "700 to 1350 nm": 2.6}, "mean_interband_ε2_from_800_to_2500_nm": 47}, "ground_state": {"method": "r²SCAN", "program": "dft", "energy_above_hull_meV_per_atom": 37, "magnetic_order": "none"}, "notes_on_the_results": {"notes": ["The free electrons' plasma energy is 4.80 eV (4.7 across c and 5.0 along c). With the transitions between bands, the lowest plasmon lies at 9.31 eV, where the mean ε₁ rises through zero and ε₂, with the free electrons' part, is 0.71.", "The mean ε₂ of the transitions between bands is already over 1 at 0.3 eV, the lowest energy that is looked at, so no onset is given. A clear window, in which it stays under 1 just above the plasmon, is looked for only where the plasmon lies under 5 eV.", "At 633 nm, depending on the polarisation, it reflects 74% across c and 79% along c, a contrast of 5 points.", "The absorption of a small sphere of it in water has no strong, clear peak between 0.5 and 5 eV, but rises to 183 μm² per μm³ by 5 eV. The sphere's plasmon needs ε₁ near −3.5 and a small ε₂."]}, "run_times": {"this_property": ["r²SCAN single point with independent-particle optics (13 atoms, 256 k-points, 128-point k-mesh for the optics, 173 bands, k·p interpolation between the k-points): 2.8 min on 4 vCPUs (Intel Xeon)."]}}